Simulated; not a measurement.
{"series": "on hydroxylated α-Al₂O₃(0001), with 15.3 bridging OH per nm²: GaMe₃ loses one Me after another, the first as it arrives from the gas", "what_changes": "the number of ligands already lost", "about": "These values are gathered from the members' own records, and the series may have further members that aren't given here. A pair of members is compared in the methods that have both. The methods disagree on it if two put it in opposite orders, each by more than any stated margin, and it's otherwise too close to tell if one is within that margin. Signs are counted likewise. A percentage is null where the mean size is within the margin. Agreement between methods doesn't show that they're right.", "quantities": [{"quantity": "the barrier from the lowest earlier minimum on the surface to the saddle, in eV", "methods_and_checks": ["Plane-wave PAW DFT on slabs in the DFT code, with no zero-point terms. A learned potential proposed the structures, r²SCAN+rVV10 converged them, and any other method is a single point on those. This sort of step missed our check against measurements. Against 4 measured apparent activation energies, of silanes with silica's OH and of water with Al–CH₃, with zero-point terms added, r²SCAN+rVV10 was off by 0.27 eV on average (31% of their mean size), and too low in 2. On the same structures the error was 0.26 eV (30%) in HSE06-D3(BJ), 0.28 eV (33%) in rev-vdW-DF2, 0.48 eV (56%) in RPBE. Of 5 differences over 0.3 eV between those cases, r²SCAN+rVV10 had the right sign in 3, and was off by 0.45 eV (55%) on average. One reference was measured in supercritical CO₂, and one is our slope through two measured rates. No barrier of a metal precursor, or on a nitride, was checked. As a rough test of energies, one molecule's ligand exchanges in r²SCAN+rVV10 released this share of a whole cycle's measured heat, which includes the film's condensation: 72% for Al₂O₃. RPBE has no dispersion term, so can put a state that dispersion binds, as it does a large adsorbed molecule, far too high. The methods' agreement is therefore also counted without it."], "members": [{"member": "0", "r²SCAN+rVV10": 1.13, "HSE06-D3(BJ)": 1.18, "rev-vdW-DF2": 1.08, "RPBE": 1.21, "ωB97M-V": 1.29}, {"member": "1", "r²SCAN+rVV10": 1.31, "HSE06-D3(BJ)": 1.38, "rev-vdW-DF2": 1.25, "RPBE": 1.25, "ωB97M-V": 1.48}], "agreement": {"margin": 0.03, "all methods but RPBE": {"on_each_member's_sign": {"agree": 2, "disagree": 0}, "on_each_pair's_order": {"agree": 1, "disagree": 0}}, "all methods": {"on_each_member's_sign": {"agree": 2, "disagree": 0}, "on_each_pair's_order": {"agree": 1, "disagree": 0}}, "HSE06-D3(BJ) against r²SCAN+rVV10": {"on_each_member's_sign": {"agree": 2, "disagree": 0}, "on_each_pair's_order": {"agree": 1, "disagree": 0}, "mean_difference": 0.06, "mean_absolute_difference_as_percent_of_the_mean_size": 4.9, "mean_absolute_difference_in_changes_between_members_as_percent_of_their_mean_size": 11.1}, "rev-vdW-DF2 against r²SCAN+rVV10": {"on_each_member's_sign": {"agree": 2, "disagree": 0}, "on_each_pair's_order": {"agree": 1, "disagree": 0}, "mean_difference": -0.055, "mean_absolute_difference_as_percent_of_the_mean_size": 4.5, "mean_absolute_difference_in_changes_between_members_as_percent_of_their_mean_size": 5.6}, "ωB97M-V against r²SCAN+rVV10": {"on_each_member's_sign": {"agree": 2, "disagree": 0}, "on_each_pair's_order": {"agree": 1, "disagree": 0}, "mean_difference": 0.165, "mean_absolute_difference_as_percent_of_the_mean_size": 13.5, "mean_absolute_difference_in_changes_between_members_as_percent_of_their_mean_size": 5.6}, "RPBE against r²SCAN+rVV10": {"on_each_member's_sign": {"agree": 2, "disagree": 0}, "on_each_pair's_order": {"agree": 1, "disagree": 0}, "mean_difference": 0.01, "mean_absolute_difference_as_percent_of_the_mean_size": 5.7, "mean_absolute_difference_in_changes_between_members_as_percent_of_their_mean_size": 77.8}}}, {"quantity": "the largest rise on the whole way from the reactants to the products, any desorption included, in eV", "methods_and_checks": ["Plane-wave PAW DFT on slabs in the DFT code, with no zero-point terms. A learned potential proposed the structures, r²SCAN+rVV10 converged them, and any other method is a single point on those. This sort of step missed our check against measurements. Against 4 measured apparent activation energies, of silanes with silica's OH and of water with Al–CH₃, with zero-point terms added, r²SCAN+rVV10 was off by 0.27 eV on average (31% of their mean size), and too low in 2. On the same structures the error was 0.26 eV (30%) in HSE06-D3(BJ), 0.28 eV (33%) in rev-vdW-DF2, 0.48 eV (56%) in RPBE. Of 5 differences over 0.3 eV between those cases, r²SCAN+rVV10 had the right sign in 3, and was off by 0.45 eV (55%) on average. One reference was measured in supercritical CO₂, and one is our slope through two measured rates. No barrier of a metal precursor, or on a nitride, was checked. As a rough test of energies, one molecule's ligand exchanges in r²SCAN+rVV10 released this share of a whole cycle's measured heat, which includes the film's condensation: 72% for Al₂O₃. RPBE has no dispersion term, so can put a state that dispersion binds, as it does a large adsorbed molecule, far too high. The methods' agreement is therefore also counted without it."], "members": [{"member": "0", "r²SCAN+rVV10": 1.13, "HSE06-D3(BJ)": 1.18, "rev-vdW-DF2": 1.08, "RPBE": 1.32, "ωB97M-V": 1.29}, {"member": "1", "r²SCAN+rVV10": 1.31, "HSE06-D3(BJ)": 1.38, "rev-vdW-DF2": 1.25, "RPBE": 1.25, "ωB97M-V": 1.48}], "agreement": {"margin": 0.03, "all methods but RPBE": {"on_each_member's_sign": {"agree": 2, "disagree": 0}, "on_each_pair's_order": {"agree": 1, "disagree": 0}}, "all methods": {"on_each_member's_sign": {"agree": 2, "disagree": 0}, "on_each_pair's_order": {"agree": 0, "disagree": 1}}, "HSE06-D3(BJ) against r²SCAN+rVV10": {"on_each_member's_sign": {"agree": 2, "disagree": 0}, "on_each_pair's_order": {"agree": 1, "disagree": 0}, "mean_difference": 0.06, "mean_absolute_difference_as_percent_of_the_mean_size": 4.9, "mean_absolute_difference_in_changes_between_members_as_percent_of_their_mean_size": 11.1}, "rev-vdW-DF2 against r²SCAN+rVV10": {"on_each_member's_sign": {"agree": 2, "disagree": 0}, "on_each_pair's_order": {"agree": 1, "disagree": 0}, "mean_difference": -0.055, "mean_absolute_difference_as_percent_of_the_mean_size": 4.5, "mean_absolute_difference_in_changes_between_members_as_percent_of_their_mean_size": 5.6}, "ωB97M-V against r²SCAN+rVV10": {"on_each_member's_sign": {"agree": 2, "disagree": 0}, "on_each_pair's_order": {"agree": 1, "disagree": 0}, "mean_difference": 0.165, "mean_absolute_difference_as_percent_of_the_mean_size": 13.5, "mean_absolute_difference_in_changes_between_members_as_percent_of_their_mean_size": 5.6}, "RPBE against r²SCAN+rVV10": {"on_each_member's_sign": {"agree": 2, "disagree": 0}, "on_each_pair's_order": {"agree": 0, "disagree": 1}, "mean_difference": 0.065, "mean_absolute_difference_as_percent_of_the_mean_size": 10.2, "mean_absolute_difference_in_changes_between_members_as_percent_of_their_mean_size": 138.9}}}, {"quantity": "the reaction energy, in eV", "methods_and_checks": ["Plane-wave PAW DFT on slabs in the DFT code, with no zero-point terms. A learned potential proposed the structures, r²SCAN+rVV10 converged them, and any other method is a single point on those. This sort of step missed our check against measurements. Against 4 measured apparent activation energies, of silanes with silica's OH and of water with Al–CH₃, with zero-point terms added, r²SCAN+rVV10 was off by 0.27 eV on average (31% of their mean size), and too low in 2. On the same structures the error was 0.26 eV (30%) in HSE06-D3(BJ), 0.28 eV (33%) in rev-vdW-DF2, 0.48 eV (56%) in RPBE. Of 5 differences over 0.3 eV between those cases, r²SCAN+rVV10 had the right sign in 3, and was off by 0.45 eV (55%) on average. One reference was measured in supercritical CO₂, and one is our slope through two measured rates. No barrier of a metal precursor, or on a nitride, was checked. As a rough test of energies, one molecule's ligand exchanges in r²SCAN+rVV10 released this share of a whole cycle's measured heat, which includes the film's condensation: 72% for Al₂O₃. RPBE has no dispersion term, so can put a state that dispersion binds, as it does a large adsorbed molecule, far too high. The methods' agreement is therefore also counted without it."], "members": [{"member": "0", "r²SCAN+rVV10": -1.56, "HSE06-D3(BJ)": -1.59, "rev-vdW-DF2": -1.38, "RPBE": -0.62, "ωB97M-V": -1.54}, {"member": "1", "r²SCAN+rVV10": -0.85, "HSE06-D3(BJ)": -0.8, "rev-vdW-DF2": -0.79, "RPBE": -1.13, "ωB97M-V": -0.81}], "agreement": {"margin": 0.03, "all methods but RPBE": {"on_each_member's_sign": {"agree": 2, "disagree": 0}, "on_each_pair's_order": {"agree": 1, "disagree": 0}}, "all methods": {"on_each_member's_sign": {"agree": 2, "disagree": 0}, "on_each_pair's_order": {"agree": 0, "disagree": 1}}, "HSE06-D3(BJ) against r²SCAN+rVV10": {"on_each_member's_sign": {"agree": 2, "disagree": 0}, "on_each_pair's_order": {"agree": 1, "disagree": 0}, "mean_difference": 0.01, "mean_absolute_difference_as_percent_of_the_mean_size": 3.3, "mean_absolute_difference_in_changes_between_members_as_percent_of_their_mean_size": 11.3}, "rev-vdW-DF2 against r²SCAN+rVV10": {"on_each_member's_sign": {"agree": 2, "disagree": 0}, "on_each_pair's_order": {"agree": 1, "disagree": 0}, "mean_difference": 0.12, "mean_absolute_difference_as_percent_of_the_mean_size": 10.0, "mean_absolute_difference_in_changes_between_members_as_percent_of_their_mean_size": 16.9}, "ωB97M-V against r²SCAN+rVV10": {"on_each_member's_sign": {"agree": 2, "disagree": 0}, "on_each_pair's_order": {"agree": 1, "disagree": 0}, "mean_difference": 0.03, "mean_absolute_difference_as_percent_of_the_mean_size": 2.5, "mean_absolute_difference_in_changes_between_members_as_percent_of_their_mean_size": 2.8}, "RPBE against r²SCAN+rVV10": {"on_each_member's_sign": {"agree": 2, "disagree": 0}, "on_each_pair's_order": {"agree": 0, "disagree": 1}, "mean_difference": 0.33, "mean_absolute_difference_as_percent_of_the_mean_size": 50.6, "mean_absolute_difference_in_changes_between_members_as_percent_of_their_mean_size": 171.8}}}]}